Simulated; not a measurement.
{"formula": "C6H12N6O10Zn", "space_group": "P-1", "property": "electronic permittivity and Born charges", "method": {"name": "HSE06 perturbation theory, with the ions held, on the structure from r²SCAN+rVV10", "program": "dft", "known_error": "In our tests of HSE06 on 19 crystals without moments, the electronic permittivity was typically 2% from the measured one, and at worst 35% too low, but no tested crystal was molecular or hydrogen-bonded."}, "notes": ["The indices and the reflectance, at normal incidence, hold well below the gap and above the vibrations, and the polarisability is by Clausius and Mossotti's relation. A single permittivity is a mean over directions, and the single index and the reflectance follow from the mean electronic permittivity. The principal indices are listed lowest first, and the birefringence is their spread.", "Tensors have x along a and y in the plane of a and b, and a Born tensor is that of the atom at its site's listed position, with a row for each direction of the field. An element's sites are numbered in the structure's order.", "The structure's stability wasn't tested in HSE06.", "The remaining notes are on the crystal's structure and ground state.", "The gap in r²SCAN+rVV10 is typically 20 to 30% too narrow, by our tests."], "structure": {"cell": {"a": 6.146, "b": 7.479, "c": 7.887, "alpha": 103.77, "beta": 101.89, "gamma": 109.22}, "sites": [["Zn", "1a", 0, 0, 0], ["C", "2i", 0.3542, 0.1209, 0.3652], ["C", "2i", 0.395, 0.7661, 0.3058], ["C", "2i", 0.4908, 0.0924, 0.5153], ["O", "2i", 0.0479, 0.2301, 0.5764], ["O", "2i", 0.1608, 0.8769, 0.809], ["O", "2i", 0.2284, 0.5105, 0.8058], ["O", "2i", 0.2403, 0.5061, 0.5315], ["O", "2i", 0.2494, 0.2973, 0.0436], ["N", "2i", 0.1714, 0.4149, 0.6354], ["N", "2i", 0.2496, 0.9795, 0.2044], ["N", "2i", 0.2719, 0.8014, 0.1707], ["H", "2i", 0.0855, 0.8408, 0.6769], ["H", "2i", 0.1799, 0.7572, 0.8259], ["H", "2i", 0.2134, 0.3605, 0.9514], ["H", "2i", 0.3278, 0.2589, 0.3769], ["H", "2i", 0.3998, 0.6183, 0.2725], ["H", "2i", 0.4198, 0.3205, 0.0686]], "relaxed_in": "r²SCAN+rVV10", "starting_structure": "a measured one from the Crystallography Open Database"}, "values": {"electronic_permittivity": 2.65, "refractive_index": 1.63, "principal_refractive_indices": [1.474, 1.662, 1.737], "birefringence": 0.263, "reflectance_below_the_gap": 0.057, "electronic_polarisability_Å3_per_formula_unit": 26.8, "electronic_permittivity_tensor": [[2.26, -0.15, 0.18], [-0.15, 2.72, 0.05], [0.18, 0.05, 2.97]], "born_charges_e": [{"site": "Zn", "mean": 2.48, "tensor": [[2.32, -0.09, 0.29], [-0.16, 2.25, -0.08], [0.37, -0.28, 2.87]]}, {"site": "C1", "mean": 0.3, "tensor": [[0.29, -0.04, 0.04], [-0.09, 0.46, -0.06], [-0.03, -0.03, 0.15]]}, {"site": "C2", "mean": 0.2, "tensor": [[0.19, -0.03, -0.03], [-0.07, 0.37, -0.05], [-0.12, 0.16, 0.04]]}, {"site": "C3", "mean": 0.03, "tensor": [[0.09, 0.21, -0.03], [0.23, -0.14, 0.05], [0.04, -0.06, 0.14]]}, {"site": "O1", "mean": -1.14, "tensor": [[-0.53, -0.21, -0.01], [-0.22, -1.77, -0.49], [-0.1, -0.58, -1.11]]}, {"site": "O2", "mean": -1.08, "tensor": [[-1.06, 0.17, 0.05], [0.18, -0.86, 0], [0.14, 0.09, -1.33]]}, {"site": "O3", "mean": -1.23, "tensor": [[-0.58, 0.04, 0.08], [0, -1.02, -0.13], [0.04, -0.22, -2.1]]}, {"site": "O4", "mean": -1.06, "tensor": [[-0.59, -0.27, 0.28], [-0.36, -1.52, 0.55], [0.26, 0.4, -1.07]]}, {"site": "O5", "mean": -1.17, "tensor": [[-0.89, -0.04, -0.16], [-0.05, -1.33, 0.01], [-0.37, 0.11, -1.29]]}, {"site": "N1", "mean": 2.01, "tensor": [[0.42, 0.51, -0.4], [0.6, 2.79, 0.04], [-0.35, 0.45, 2.81]]}, {"site": "N2", "mean": -0.43, "tensor": [[-0.42, 0.15, -0.01], [-0.01, -0.33, -0.15], [-0.33, 0.41, -0.55]]}, {"site": "N3", "mean": -0.33, "tensor": [[-0.31, -0.11, -0.18], [0.13, -0.31, 0.29], [0.21, -0.39, -0.38]]}, {"site": "H1", "mean": 0.55, "tensor": [[0.44, 0.03, 0.09], [-0.03, 0.32, 0.11], [0.16, -0.09, 0.88]]}, {"site": "H2", "mean": 0.57, "tensor": [[0.47, -0.28, 0.04], [-0.2, 0.71, -0.03], [-0.08, 0.08, 0.52]]}, {"site": "H3", "mean": 0.67, "tensor": [[0.38, -0.03, 0.05], [-0.13, 0.71, -0.33], [0.17, -0.42, 0.92]]}, {"site": "H4", "mean": 0.2, "tensor": [[0.24, -0.08, -0.05], [-0.03, 0.21, 0.04], [-0.07, 0.03, 0.16]]}, {"site": "H5", "mean": 0.16, "tensor": [[0.13, 0.02, -0.03], [0.02, 0.18, 0.07], [-0.02, 0.08, 0.17]]}, {"site": "H6", "mean": 0.54, "tensor": [[0.59, 0, 0.15], [0.11, 0.42, 0.14], [0.27, 0.12, 0.61]]}]}, "ground_state": {"method": "r²SCAN+rVV10", "program": "dft", "energy_above_hull_meV_per_atom": 422, "magnetic_order": "none"}, "notes_on_the_results": {"notes": ["The remaining notes are on the crystal's structure and ground state.", "Its volume ends 6% smaller than in the measured structure from which it began. The calculation leaves out thermal and zero-point expansion."]}, "run_times": {"this_property": ["HSE06 single point (35 atoms, 18 k-points): 35 s on 16 vCPUs (Intel Xeon).", "HSE06 DFPT permittivity and Born charges with their ground state (35 atoms, 18 k-points, further k-points of its own for the field's response): 3.5 min on 16 vCPUs (Intel Xeon).", "Together these used 65 vCPU-minutes."]}}